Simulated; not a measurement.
{"formula": "BaBAsO5", "space_group": "P3_121", "property": "surface energy and band edges", "of": {"face": "(1 1 -2 0)", "terminations": ["half a plane of O, with BaAs (out of BaBAs) at 0.85 Å, 2 O at 1.89 Å and 2 B at 3.38 Å beneath it as cut", "2 O, with 2 O at 0.98 Å, Ba2As2 at 1.25 Å, 2 O at 1.65 Å, B (out of BaBAs) at 1.99 Å, O at 2.48 Å, 2 O at 2.56 Å, half a plane of O at 2.79 Å and 2 B at 3.04 Å beneath it as cut"]}, "method": {"name": "r²SCAN on a slab, with HSE06 for the band edges that are marked so", "program": "dft", "known_error": "In our tests on ten faces, ionisation energies were on average 0.4 eV off in HSE06 and 0.8 in r²SCAN, and up to 1.1 and 1.7 too low (MgO), and seven faces' affinities 0.3 and 0.4 eV off on average, and up to 0.9 and 1.2; the surface energy is untested."}, "notes": ["The band edges are the crystal's own, and leave out the face's states in the gap, which either side may hold.", "The cut isn't flat, but goes round some atoms.", "The cut breaks 17.7 Ba–O (2.65 to 2.98 Å) bonds per nm², for the two new faces together.", "The slab's two sides differ, so its energy and stress are their means, and any pair of numbers is in the order of the terminations.", "The slab is bare and stoichiometric. A learned potential (PET-OMat) chose its cut and starting positions, from which r²SCAN relaxed it, with its middle held. A reconstruction may have been missed.", "The remaining notes are on the crystal's structure and ground state.", "The gap in r²SCAN is typically 20 to 30% too narrow, by our tests."], "caution": "Some of these results are doubtful; see the notes after them.", "structure": {"cell": {"a": 7.32, "c": 7.122}, "sites": [["Ba", "3a", 0.3905, 0, "1/3"], ["B", "3a", 0.9037, 0, "1/3"], ["As", "3b", 0.3951, 0, "5/6"], ["O", "3b", 0.9715, 0, "5/6"], ["O", "6c", 0.1438, 0.3225, 0.023], ["O", "6c", 0.1508, 0.5845, 0.3151]], "relaxed_in": "r²SCAN", "starting_structure": "a measured one from the Crystallography Open Database", "slab": {"atoms": 120, "thickness_A": 18.3, "surface_cell": {"a": 7.12, "b": 12.68, "gamma": 90.0}}}, "values": {"mean_surface_energy_J_per_m2": 0.62, "ionisation_energy_eV": [7.2, 7.21], "electron_affinity_eV": [2.62, 2.63], "ionisation_energy_hse06_eV": [8.06, 8.08], "electron_affinity_hse06_eV": [2.24, 2.26], "filled_surface_states_above_valence_top_eV": 0.3, "mean_tensile_surface_stress_averaged_over_directions_N_per_m": 0.9, "outer_atoms_move_out_from_slab_middle_A": [{"O": -0.05}, {"O": -0.11}]}, "ground_state": {"method": "r²SCAN", "program": "dft", "energy_above_hull_meV_per_atom": 0, "magnetic_order": "none"}, "notes_on_the_results": {"notes": ["Another cut of this face, which the learned potential puts about as low or lower, wasn't calculated to the end or failed a check.", "The remaining notes are on the crystal's structure and ground state.", "The crystal's relaxation began in space group P3_1 with 24 atoms in the primitive cell, and ended within 0.03 Å of the higher symmetry of space group P3_121."]}, "run_times": {"this_property": ["The learned potential PET-OMat, first guess at the structure, which DFT may not use (24 atoms): 9 s on 4 vCPUs (AMD EPYC).", "The learned potential PET-OMat, screening and relaxations of candidate slabs, 3 runs (at most 128 atoms): from 2.2 min (1 face) to 9.8 min (12 faces) on 16 vCPUs, summing to 16 min.", "r²SCAN relaxation in a fixed cell, 5 runs (cell with vacuum): from 44 s (48 atoms, 9 k-points, 7 steps) to 3.0 min (192 atoms, 3 k-points, 6 steps) on 16 vCPUs (AMD EPYC), summing to 9.1 min.", "r²SCAN relaxation in a fixed cell (72 atoms, 9 k-points, cell with vacuum, 6 steps): 6 s on one H100 GPU.", "r²SCAN single point, 12 runs (cell with vacuum): from 16 s (48 atoms, 9 k-points) to 12 min (192 atoms, 24 k-points) on 16 vCPUs, summing to 41 min.", "r²SCAN single point, 5 runs: from 18 s (24 atoms, 36 k-points) to 7.7 min (24 atoms, 720 k-points) on 4 vCPUs, summing to 9.8 min.", "r²SCAN single point, 3 runs: from 4 s (72 atoms, 9 k-points, cell with vacuum) to 7 s (24 atoms, 672 k-points) on one H100 GPU, summing to 17 s.", "r²SCAN single point with band energies, 3 runs (cell with vacuum): from 1.8 min (72 atoms, 9 k-points, bands at 20 k-points) to 9.4 min (192 atoms, 6 k-points, bands at 11 k-points) on 16 vCPUs (AMD EPYC), summing to 15 min.", "r²SCAN single point with band energies, 2 runs (24 atoms, bands at 1 k-point): 9 s (3×3×3 k-mesh) and 10 s (18 k-points) on 4 vCPUs.", "HSE06 single point with band energies (24 atoms, 18 k-points, bands at 2 k-points): 34 s on 16 vCPUs (AMD EPYC).", "HSE06 single point, 2 runs (cell with vacuum): 8.9 min (48 atoms, 4 k-points) and 14 min (72 atoms, 2 k-points) on 16 vCPUs (AMD EPYC).", "HSE06 single point (120 atoms, 2 k-points, cell with vacuum): 24 min on 32 vCPUs (AMD EPYC).", "Together these used 42 vCPU-hours and 23 s of an H100.", "These runs were for 5 cuts of its faces together."]}}